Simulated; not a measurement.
{"formula": "Na2AgNiBr6", "space_group": "P1", "property": "orbital make-up of the electronic states", "method": {"name": "r²SCAN+U+rVV10 (U = 2.4 eV on Ni), with Löwdin's projections of the states", "program": "our DFT code", "known_error": "In our tests on eleven compounds of Cr to Ni, VASP's U, which acts on other orbitals than our DFT code's, gave the d states 1 to 9 points more of the valence edge, in one made the lowest empty state another band's, and moved the d states' centre up by up to 0.4 eV and the anion's p down by up to 0.6 in the five where those were compared, while another choice of orbitals often changes a share by 10 to 60% of itself."}, "notes": ["Our DFT code projects the states on free atoms' orbitals, made orthogonal by Löwdin's method, and our own script averages over energy, so counts and shares are approximate.", "A shell's centre is the mean energy of the middle 80% of its filled states, over all its element's atoms, and its marks are the means around their 10% and 90% points. Its count includes its share of the bonds, so a formally empty shell has one too.", "Energies are from the valence-band top, and states are counted down to −12 eV, or −17 for Br 4p. A shell may have gaps between its marks, so its centre is a mean and needn't be a level. Weight in a distant band can pull a mark far out, and the centre too.", "The U lowers the filled states of the shell that it acts on and raises the empty ones, so these figures depend on its size.", "The shares of the highest filled and the lowest empty state are means over any states that are degenerate with them. Those within 0.3 eV can differ, since a flatter band nearby can outweigh that state.", "The rest of the states lies in shells that aren't named, such as most elements' outer s, or in no orbital, as between the atoms. Most metals' empty p shells aren't projected on, so their neighbours' counts and shares take in part of that weight.", "These states are calculated without spin–orbit coupling, which would split Br 4p.", "The remaining notes are on the crystal's structure and ground state.", "In our tests on five chlorides and bromides, the gap in r²SCAN with a U was up to 1.5 eV too narrow.", "r²SCAN+U+rVV10 can choose the wrong magnetic order, or give one to a crystal that really has none."], "caution": "The crystal's structure or ground state is in some doubt; see the notes after the results.", "structure": {"cell": {"a": 6.886, "b": 7.003, "c": 7.169, "alpha": 61.77, "beta": 89.78, "gamma": 62.52}, "sites": [["Na", "1a", 0, 0, 0], ["Na", "1a", 0.4872, 0.0208, 0.4845], ["Ag", "1a", 0.2886, 0.4259, 0.8907], ["Ni", "1a", 0.795, 0.4161, 0.3974], ["Br", "1a", 0.0447, 0.2936, 0.1564], ["Br", "1a", 0.1578, 0.293, 0.6515], ["Br", "1a", 0.432, 0.5274, 0.155], ["Br", "1a", 0.565, 0.5178, 0.6584], ["Br", "1a", 0.68, 0.8673, 0.1754], ["Br", "1a", 0.9078, 0.9615, 0.6245]], "relaxed_in": "r²SCAN+U+rVV10 (U = 2.4 eV on Ni)", "starting_structure": "a calculated one from the Alexandria database"}, "values": {"filled_shells": {"Ag 4d": {"electrons_per_atom": 9.7, "centre_eV": -3.18, "lower_mark_eV": -4.3, "upper_mark_eV": -1.3}, "Ni 3d": {"electrons_per_atom": 8.3, "centre_eV": -3.58, "lower_mark_eV": -5.2, "upper_mark_eV": -1.7}, "Br 4p": {"electrons_per_atom": 5.5, "centre_eV": -1.76, "lower_mark_eV": -3.9, "upper_mark_eV": -0.5}}, "shares_within_0.3_eV_of_the_valence_band_top_percent": {"Br 4p": 80, "Ag 4d": 14, "Ni 3d": 4, "the rest": 2}, "shares_within_0.3_eV_of_the_conduction_band_bottom_percent": {"Br 4p": 72, "Ag 4d": 24, "Ni 3d": 2, "the rest": 2}, "shares_of_the_highest_filled_state_percent": {"Br 4p": 81, "Ag 4d": 17, "Ni 3d": 1, "the rest": 1}, "shares_of_the_lowest_empty_state_percent": {"Br 4p": 71, "Ag 4d": 26, "the rest": 3}}, "ground_state": {"method": "r²SCAN+U+rVV10", "program": "our DFT code", "energy_above_hull_meV_per_atom": 71, "magnetic_order": "antiferromagnetic"}, "notes_on_the_results": {"notes": ["The remaining notes are on the crystal's structure and ground state.", "The crystal's relaxation began in space group R3 with 10 atoms in the primitive cell, and didn't keep that symmetry.", "Against the structure on which the magnetic orders were first compared, the lowest one's relaxation strains the crystal by up to 5.0% and shifts atoms by up to 0.14 Å.", "The electrons with a U may settle in several states, and this is the lowest that a search found in this cell."]}, "run_times": {"this_property": ["Our DFT code, r²SCAN+U+rVV10 single point with density of states (20 atoms, 60 k-points, 384-point k-mesh for the density of states, spin-polarised): 7.3 min on 16 vCPUs (Intel Xeon)."]}}